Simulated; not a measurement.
{"formula": "Ta9VO25", "space_group": "I-4", "property": "point defect", "of": {"defect": "Ti on Ta's site", "site": ["Ta", "8g", 0.1184, 0.6764, 0.997]}, "method": {"name": "HSE06 supercell at one k-point, with the atoms held where r²SCAN left them after a search in PBEsol, and corrected for its size", "program": "VASP 6.6.1, with our DFT code for the band gap and the permittivities, and pydefect 0.10.1 for the correction", "known_error": "Only two deep acceptors' levels were checked, which were 0.06 and 0.13 eV deeper than measured."}, "notes": ["Where Ti has a partly filled d or f shell, its levels are less sure, since its structures and spins are r²SCAN's, and a hybrid too can misplace such a shell.", "Only the nearest neighbours are listed, so longer bonds may be left out.", "In such a compound of Ta and V, HSE06's gap may be too wide as well as too narrow, and the levels' depths err with it.", "The remaining notes are on the crystal's structure and ground state.", "In our tests on thirteen oxides of pentavalent V, the gap in r²SCAN was from 13% narrower than the measured one to 30% wider, and more often wider."], "caution": "Some of these results are doubtful; see the notes after them.", "structure": {"cell": {"a": 15.734, "c": 3.828}, "sites": [["Ta", "2a", 0, 0, 0], ["Ta", "8g", 0.1033, 0.2201, 0.9984], ["Ta", "8g", 0.1184, 0.6764, 0.997], ["V", "2c", 0, 0.5, 0.25], ["O", "2b", 0, 0, 0.5], ["O", "8g", 0.0114, 0.7211, 0.9954], ["O", "8g", 0.052, 0.1157, 0], ["O", "8g", 0.0563, 0.4275, 0.4885], ["O", "8g", 0.1128, 0.2524, 0.4975], ["O", "8g", 0.1475, 0.6585, 0.5024], ["O", "8g", 0.1767, 0.7833, 0.0066]], "relaxed_in": "r²SCAN", "starting_structure": "a calculated one from the Materials Project"}, "values": {"host_band_gap_eV": 4.05, "stable_charges": null, "transition_levels": [{"charges": "+2/-1", "above_valence_band_eV": null, "below_conduction_band_eV": null}]}, "ground_state": {"method": "r²SCAN", "program": "our DFT code", "energy_above_hull_meV_per_atom": 0, "magnetic_order": "none"}, "notes_on_the_results": {"notes": ["Charges from +3 to −1 were calculated, in a supercell of 105 atoms whose images lie 11.5 Å apart. There, at one mean-value k-point, away from Γ, VASP relaxed 16 defect structures with PBEsol, and then, with r²SCAN, the best at each charge that the defect held. A relaxation stops, often at its first step in the second functional, once it is predicted to gain under 4 meV more in the first or 8 meV in the second, and that gain is counted. One that runs out of steps may have up to 50 meV left. The size correction (after Kumagai and Oba) uses a static permittivity of 35 to 55 by axis. Of three sites it is on the one that is lowest at a charge of −1, by 0.01 and 0.50 eV in PBEsol. Its other charges were started only there, and on another site its levels may differ.", "VASP then ran HSE06 on five of the defect's structures and on the perfect cell, with the atoms held. Those are the states that were stable in r²SCAN or might become so, and the hybrid hasn't tested any other charge. The valence-band top is the perfect cell's highest level, moved by r²SCAN's step from its k-point to the true top, and the gap of 4.0 eV is HSE06's by our DFT code. These values leave out spin–orbit coupling, which hardly changes the ground state's gap.", "The study in r²SCAN has these doubts. The closed shell at a charge of +1 came out unstable beside a stable open one, from whose structure it wasn't started. So a lower form or spin of it may have been missed, and its energy and levels aren't settled. The hybrid ran only on its structures, so a level beside a charge of +1 isn't settled here either.", "As the Fermi level rises through the gap, the defect's charge seems to go from +2 to −1. (+2/−1) isn't settled, and came out 1.23 eV above the valence-band top and 2.82 eV below the conduction-band bottom. It takes more than one electron at once (negative U), and there the charge +1 lies 0.39 eV higher and 0 lies 0.47 eV higher.", "Counting from the valence-band top, the study from r²SCAN's energies, in the same gap, has (+2/−1) at 1.11 eV. Not all of that study's levels are settled.", "At a charge of −1, it has 5 O at 1.78 to 2.02 Å, where Ta had 5 O at 1.83 to 2.02 Å. At a charge of +2, with one unpaired electron and 94% of the atoms' spin on two O, it has 6 O at 1.80 to 2.12 Å, where Ta had 5 O at 1.83 to 2.02 Å, and lies 0.5 Å off the site, and one O atom has moved 1.4 Å off its site.", "At a charge of +2, HSE06 leaves a force of 1.4 eV/Å, net of any in the perfect cell, on an atom, so that state might gain up to some tenths of an eV by relaxing."]}, "run_times": {"this_property": ["Our DFT code, r²SCAN single point (35 atoms, 24 k-points): 26 s on 4 vCPUs (AMD EPYC).", "Our DFT code, HSE06 single point with band energies (35 atoms, 24 k-points, bands at 3 k-points): 5.2 min on 16 vCPUs (AMD EPYC).", "Our DFT code, r²SCAN single point with band energies (35 atoms, 40 k-points, bands at 4 k-points): 15 s on 16 vCPUs (AMD EPYC).", "Our DFT code, r²SCAN DFPT Γ-point phonons, permittivity and Born charges with their ground state (35 atoms, 24 k-points, further k-points of its own for the field's response): 2.6 min on 16 vCPUs (AMD EPYC).", "Our DFT code, r²SCAN DFPT Γ-point phonons with their ground state (35 atoms, 80 k-points): 4.8 min on 16 vCPUs (AMD EPYC).", "pydefect, finite-size charge corrections, 30 runs: 2 to 3 s each on 4 vCPUs, summing to 71 s.", "Its runs, timed or not, include those on the perfect crystal, and the semilocal search for the defect's structures."]}}